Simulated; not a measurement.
{"formula": "Ta4N5", "space_group": "I4/m", "property": "orbital make-up of the electronic states", "method": {"name": "r²SCAN, with Löwdin's projections of the states", "program": "our DFT code", "known_error": "In our tests on 61 crystals, our DFT code and VASP agreed within 0.05 eV on a centre and 1 point on a share nine times in ten, but another choice of orbitals often changes a share by 10 to 60% of itself, and typically moves a centre by 0.1 eV, or by 0.3 for an early metal's d and 0.7 for a metal's p."}, "notes": ["Our DFT code projects the states on free atoms' orbitals, made orthogonal by Löwdin's method, and our own script averages over energy, so counts and shares are approximate.", "A shell's centre is the mean energy of the middle 80% of its filled states, over all its element's atoms, and its marks are the means around their 10% and 90% points. Its count includes its share of the bonds, so a formally empty shell has one too.", "What a shell has below the lowest energy that is counted, as in the 2s bands of N, O and F, is left out, so its count can be short.", "Energies are from the Fermi level, and states are counted down to −12 eV. A shell may have gaps between its marks, so its centre is a mean and needn't be a level. Weight in a distant band can pull a mark far out, and the centre too.", "Densities of states are of both spins, and are converged to about 5%, except beside narrow peaks and in dips. Those at the Fermi level are averaged over about 0.1 eV, so beside a steep edge they take in its tail.", "The rest of the states lies in shells that aren't named, such as most elements' outer s, or in no orbital, as between the atoms. Most metals' empty p shells aren't projected on, so their neighbours' counts and shares take in part of that weight.", "These states are calculated without spin–orbit coupling, which would split Ta 5d."], "values": {"filled_shells": {"Ta 5d": {"electrons_per_atom": 3.1, "centre_eV": -5.04, "lower_mark_eV": -8.0, "upper_mark_eV": -1.0}, "N 2p": {"electrons_per_atom": 4.1, "centre_eV": -5.79, "lower_mark_eV": -8.0, "upper_mark_eV": -3.1}}, "states_at_the_fermi_level_per_eV_per_atom": 0.16, "mean_states_per_eV_per_atom_in_ranges_from_the_fermi_level": {"−1.5 to 0 eV": 0.22, "−0.3 to 0 eV": 0.15, "0 to 0.3 eV": 0.19, "0 to 1.5 eV": 0.38}, "shares_at_the_fermi_level_percent": {"Ta 5d": 73, "N 2p": 23, "the rest": 4}, "states_at_the_fermi_level_per_eV_per_atom_of_its_element": {"Ta 5d": 0.27, "N 2p": 0.066}}, "structure": {"cell": {"a": 6.866, "c": 4.264}, "sites": [["Ta", "8h", 0.1055, 0.2829, 0], ["N", "2a", 0, 0, 0], ["N", "8h", 0.1915, 0.5918, 0]], "relaxed_in": "r²SCAN", "starting_structure": "a calculated one from the Materials Project"}, "ground_state": {"method": "r²SCAN", "program": "our DFT code", "energy_above_hull_meV_per_atom": 52, "magnetic_order": "none"}, "notes_on_the_results": {"notes": ["Within 1.5 eV of the Fermi level the density of states, per eV and atom and averaged over about 0.1 eV, is highest (0.56) at +1.20 eV. Within 1.5 eV of the Fermi level it is lowest (0.13) at −0.45 eV."]}, "run_times": {"this_property": ["Our DFT code, r²SCAN single point with density of states (9 atoms, 10×10×10 k-mesh, 18×18×18 k-mesh for the density of states): 33 s on 16 vCPUs (Intel Xeon)."]}}